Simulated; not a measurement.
{"film": "amorphous In–Ga oxide (In:Ga = 1:1)", "defect": "one H in an oxygen vacancy", "method": "Plane-wave PAW DFT in VASP 6.6.1, with the potentials In_d, Ga_d_GW, Zn, O and H, at 450 eV, in a periodic amorphous cell of about 72 metal atoms, made self-consistent at the one k-point (¼, ¼, ¼). Each run begins with a rough one in PBEsol, which in a charged cell gives a BRMIX warning, as it starts from neutral atoms. Every run is a single point at a structure that r²SCAN relaxed in our DFT code, in a cell that a learned potential had quenched. A defect's structure is a minimum from a search about one site. It needn't be the lowest there, nor its charge the stable one. The cell has one defect for about 100 O, and a uniform background cancels any charge. Its O are matched to the perfect film's by the least movement, which also names any vacant site, and a distance from the defect is from the nearest of that site and its H. r²SCAN and LAK are meta-GGAs, and HSE06 is a screened hybrid. A shift is a core electron's binding energy, as XPS sees it, less its element's mean in the perfect cell. An initial-state shift has no hole, and is that of the depth of r²SCAN's 1s level, for the metals too. A shift with the hole comes from the cost in total energy of taking an electron from one atom's O 1s, In 3d, Ga 2p or Zn 2p shell and out of the cell, while the valence electrons relax, without spin, and the atoms and the other core electrons are held. That cost less the 1s level's depth is set against its mean over eight O, or two atoms of that metal, drawn at random from the perfect cell, and the difference is added to the initial-state shift. A defect's cell is aligned with the perfect one on the levels of the half of the atoms that lie furthest from the defect. The atoms described are any hydroxyl's O, the nearest metal to any H on metal and, where electrons are trapped, the nearby metal or pair of metals whose spheres gain most s electrons in r²SCAN. Beside an H, those must also match the metals that hold the electrons in our DFT code. If that leaves no O or no metal, the most changed one is added, which is that within 4 Å whose 1s level the defect moves most, up or down. In, Ga and Zn count as bonded to O within 2.65, 2.35 and 2.5 Å, and to H within 2.45, 2.2 and 2.25, and H to O within 1.3.", "film's_making": "The film is modelled by 8 cubic, periodic and stoichiometric cells of 180 atoms, with no surface and no hydrogen of their own. A learned potential cooled each from a melt, at 10 K/ps from 1,900 to 700 K, at no pressure. r²SCAN relaxed the cells to zero pressure, though a cube keeps a shear stress of about 1 GPa, and aged them: it put a vacancy (neutral, and +2) or a proton at each O, or a hydride beside each metal atom, relaxed, undid that and relaxed again, and kept any form that was over 0.04 eV lower with no O–O or metal–metal bond. A wider search can still find lower ones. A sputtered or ALD film isn't made so, and its structure may differ.", "known_errors": "An initial-state shift can have the wrong sign beside a defect: in our first 450 or so defects, r²SCAN's hole added 0.4 to 1.0 eV at a hydroxyl, and took 0.3 to 1.0 eV from a metal with trapped electrons, 0.2 ± 0.1 from a hydride's metal and 0.1 ± 0.2 from an O beside a vacancy. Beside a charged defect that was alone, with no free carriers, the shifts would be roughly 0.2 eV higher for each positive charge and lower for each negative one, which can be 100% of them, and that isn't added. The few drawn atoms leave the zero of the shifts with a hole unsure by about 0.04 eV, or 8% of a shift of 0.5 eV. In five defects' cells, a cutoff of 600 eV or four k-points moved r²SCAN's shifts by at most 0.01 eV, or 2% of their mean size. Between gases, such shifts were within about 5% of those of PySCF with all electrons, though each metal had only two or three gases. No larger cell was tried, and no second code has repeated a film.", "lab_check": "Against hydroxyls' measured O 1s shifts in eight crystalline hydroxides and oxyhydroxides, r²SCAN's were 14% (0.16 eV) off on average, mostly too small, which passes our bar of 25%. LAK's and HSE06's were 12% off. In amorphous InGaZnO₄, ZnGa₂O₄ and ZnAl₂O₄, seven separations of O 1s from a metal's line, less the same in that metal's own oxide, were 92% (0.23 eV) off in r²SCAN, which misses that bar, though the sources themselves scatter by 0.1 to 0.3 eV. The shifts of metal–metal bonds in GaSe and InSe had the right sign and were 33% too small, but are too few for a test. No shift at a vacancy or a hydride was checked.", "series": "XPS shifts: single H atoms in oxygen vacancies in amorphous In–Ga oxide (In:Ga = 1:1)", "cell": {"name": "cell 3, site 111", "atoms_with_no_defect": "In36 Ga36 O108", "side_Å": 13.2, "film's_density_g/cm³": 6.02}, "charge": "−1", "hydrogen_is": "H on metal", "metals_about_the_vacant_site_in_the_perfect_film": "InGa2", "atoms_within_4_Å_of_the_defect_or_described_below,_by_their_numbers_in_this_cell,_xyz_in_Å": "the vacant site: 0.00 -0.45 0.09; H 179: 0.00 0.00 0.00; Ga 54: 0.41 0.31 -1.58; In 13: -1.10 0.47 1.70; Ga 66: 0.29 -2.50 -0.22; O 113: -2.64 0.25 0.22; O 167: 0.85 2.10 -1.66; O 131: 2.21 -0.22 -1.72; O 152: -1.27 2.44 0.65; O 165: -1.35 -1.36 2.47; O 173: -0.78 -0.31 -2.83; O 83: 0.75 -2.98 1.50; In 10: 0.81 2.98 0.21; O 94: 0.44 1.08 2.94; O 79: -1.35 -3.21 -0.71; O 164: 2.66 1.71 0.78; Ga 52: -2.85 1.99 -0.39; Ga 44: 3.39 0.74 -0.62; In 31: 2.27 -2.31 -2.12; Ga 59: -0.16 -2.80 3.10; Ga 39: -3.90 -1.03 -0.10", "about_this_form": ["A wider search in r²SCAN has since found a lower form at this site and charge.", "Its H is bonded as at charge +1, and metals nearby trap the two further electrons. Except in Ga-rich films with no In, such forms nearly always lie over their site's form at +1 in HSE06, even with the Fermi level at the conduction edge."], "atoms": [{"line": "O 1s of atom 165", "is": "the most changed O within 4 Å", "neighbours_(and_how_many_O_each_metal_has)": "Ga at 1.85 Å (6 O), Ga at 1.96 Å (5 O), In at 2.01 Å (5 O)", "from_the_defect_Å": 2.88, "in_the_perfect_film": "Ga at 1.89 Å (6 O), Ga at 1.97 Å (4 O), In at 2.09 Å (6 O), Ga at 2.18 Å (5 O)", "moved_from_there_Å": 0.31, "initial-state_shift_in_r²SCAN_eV": -0.5, "of_which_the_change_from_the_perfect_film_eV": -0.78, "shift_with_the_hole_eV": {"r²SCAN": -0.36, "LAK": -0.36, "HSE06": -0.38}}, {"line": "Ga 2p of atom 54", "is": "the nearest metal to an H on metal", "neighbours": "O at 1.84, 1.84 and 1.89 Å; H at 1.66 Å; nearest metal Ga at 3.12 Å", "from_the_defect_Å": 1.66, "in_the_perfect_film": "O at 1.83, 1.84, 1.84 and 1.89 Å; nearest metal Ga at 3.15 Å", "moved_from_there_Å": 0.13, "initial-state_shift_in_r²SCAN_eV": 0.33, "of_which_the_change_from_the_perfect_film_eV": 0.3, "shift_with_the_hole_eV": {"r²SCAN": 0.07, "LAK": 0.05, "HSE06": 0.07}}, {"line": "Ga 2p of atom 66", "is": "a metal with a share of the trapped electrons", "neighbours": "O at 1.84 and 1.86 Å; nearest metal In at 2.76 Å", "from_the_defect_Å": 2.09, "in_the_perfect_film": "O at 1.81, 1.82, 1.84 and 1.97 Å; nearest metal Ga at 2.84 Å", "moved_from_there_Å": 1.14, "s_electrons_gained_in_r²SCAN": 0.22, "initial-state_shift_in_r²SCAN_eV": 0.1, "of_which_the_change_from_the_perfect_film_eV": -0.14, "shift_with_the_hole_eV": {"r²SCAN": -0.41, "LAK": -0.43, "HSE06": -0.42}}], "other_atoms_within_4_Å": {"columns": "the atom (and its neighbours), its distance from the defect in Å, its initial-state shift in r²SCAN, and the change in that from the perfect film, in eV", "rows": ["In 13 (5 O and 1 H, was 6 O) 2.08 -0.14 0.18", "O 113 (InGa2) 2.67 0.07 0.12", "O 167 (In2Ga) 2.80 -0.27 -0.12", "O 131 (InGa2) 2.81 0.14 -0.31", "O 152 (In3Ga) 2.82 0.73 -0.07", "O 173 (In2Ga) 2.95 0.00 -0.04", "O 83 (InGa2) 2.99 -0.30 -0.10", "In 10 (5 O) 3.10 0.37 -0.07", "O 94 (In3) 3.16 -0.35 0.02", "O 79 (InGa2) 3.18 -0.19 -0.33", "O 164 (In3Ga) 3.26 0.19 0.00", "Ga 52 (4 O) 3.50 0.21 0.04", "Ga 44 (4 O) 3.53 -0.03 -0.09", "In 31 (5 O) 3.68 0.11 -0.23", "Ga 59 (5 O) 3.82 -0.49 -0.31", "Ga 39 (4 O) 3.94 0.03 -0.01"]}, "initial-state_shifts_in_r²SCAN_of_the_cell's_107_O": {"mean_change_from_the_perfect_film_of_the_10_within_4_Å_eV": -0.16, "greatest_eV": {"here": 0.75, "at_the_same_sites_in_the_perfect_film": 0.81}, "number_over_+0.8_eV": {"here": 0, "at_the_same_sites_in_the_perfect_film": 1}}, "rough_addition_to_the_shifts_beside_the_defect_if_it_were_alone,_with_no_background_or_free_carriers,_as_a_point_charge_in_the_film's_calculated_static_permittivity_eV": -0.2, "mean_seconds_for_one_hole_on_16_vCPUs,_with_the_last_two_starting_from_r²SCAN's_orbitals": {"the start in PBEsol": 237, "r²SCAN": 366, "LAK": 416, "HSE06": 2477}, "run_times": ["r²SCAN ground state, with core levels and field gradients, in VASP, 2 runs (180 atoms): 501 to 594 s each on 16 vCPUs (Intel Xeon).", "single points with a core hole in r²SCAN, then LAK, then HSE06, in VASP, 3 runs (180 atoms): 2,680 to 4,054 s each on 16 vCPUs (Intel Xeon).", "LAK ground state, with core levels and field gradients, in VASP (180 atoms): 842 s on 16 vCPUs (AMD EPYC).", "HSE06 ground state, with core levels and field gradients, in VASP (180 atoms): 3,328 s on 16 vCPUs (AMD EPYC)."]}